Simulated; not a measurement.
{"formula": "TlBa4Bi3O12", "space_group": "C2/m", "property": "relaxed structure and formation energy", "method": {"name": "r²SCAN", "program": "dft", "known_error": "On oxides and halides in our tests, it missed measured formation enthalpies by 0.07 eV per atom and volumes by 1% on average. Its competing phases and elements may have used any of our builds. Put on one zero, their energies agreed within 0.13 meV per atom in nine of ten, but about one magnetic run in fifty ended in another state."}, "notes": ["A learned potential took the relaxation's first steps, and DFT finished it. No distortion of lower symmetry was looked for, except any that an order of spins or orbitals brings, so the crystal may be unstable against one.", "The values with spin–orbit coupling rest on a further run, with no atom moved. All the others leave it out. In our tests on four compounds of Pb, formation energies lay 0.12 eV per atom below measured enthalpies on average without the coupling, and 0.03 below with it.", "The hull is built from a list of measured and predicted phases of these elements, in the same method. Most of those were relaxed by a learned potential and then loosely by DFT, which in a few left the potential's cell as it was.", "Without spin–orbit coupling, which lowers free atoms of Tl, Pb, Bi and Po, the cohesive energy is too high.", "The states at the Fermi level are averaged over about 0.1 eV.", "A label such as Ba1 counts that element's sites, in the structure's order.", "Our list of phases has no other structure of this formula, so none was compared."], "caution": "Some of these results are doubtful; see the notes after them.", "values": {"formation_energy_eV_per_atom": -1.937, "energy_above_hull_meV_per_atom": 0, "cohesive_energy_eV_per_atom": 4.49, "band_gap_eV": 0.0, "states_at_fermi_level_per_eV_per_atom": 0.08, "unenhanced_sommerfeld_coefficient_mJ_per_K2_per_mol_of_atoms": 0.19, "density_g_per_cm3": 8.06, "volume_Å3_per_atom": 16.2, "magnetic_order": "none", "formation_energy_with_spin_orbit_eV_per_atom": -1.86, "band_gap_with_spin_orbit_eV": 0.0, "states_at_fermi_level_with_spin_orbit_per_eV_per_atom": 0.08, "dimensions_of_bonding": 3, "is_polar": false, "nearest_neighbours_Å": {"Bi–O": 2.12, "Tl–O": 2.25, "Ba–O": 2.68}, "neighbours": {"Tl": "6 O at 2.25 Å [TlO₆ octahedron]", "Ba1": "11 O at 2.68 to 3.29 Å [1 more O at 3.49 Å]", "Ba2": "12 O at 2.75 to 3.40 Å [distorted BaO₁₂ cuboctahedron]", "Bi1": "6 O at 2.25 Å [BiO₆ octahedron]", "Bi2": "6 O (3 at 2.12, 1 at 2.13 and 2 at 2.14 Å) [BiO₆ octahedron]", "O1": "1 Bi at 2.12 Å, 1 Tl at 2.25 Å (Bi–O–Tl 159°) and 3 Ba (1 at 2.68 and 2 at 3.09 Å)", "O2": "2 Bi at 2.13 and 2.25 Å (160° apart) and 3 Ba (1 at 2.75 and 2 at 3.07 Å)", "O3": "2 Bi at 2.14 and 2.25 Å (165° apart) and 4 Ba (2 at 2.85 to 2.89 and 2 at 3.29 to 3.31 Å)", "O4": "1 Bi at 2.12 Å, 1 Tl at 2.25 Å (Bi–O–Tl 165°) and 4 Ba (2 at 2.82 to 2.83 and 2 at 3.21 to 3.31 Å)"}, "shortest_distances_of_other_pairs_Å": {"Ba–Bi": 3.68, "Tl–Ba": 3.72}, "lowest_mixture_of_other_formulas": [{"formula": "BaBiO3", "space_group": "C2/m", "share_of_atoms": 0.5, "formation_energy_eV_per_atom": -1.995, "structure_is_from": "the Materials Project"}, {"formula": "TlBa2BiO6", "space_group": "P-1", "share_of_atoms": 0.5, "formation_energy_eV_per_atom": -1.86, "structure_is_from": "OQMD"}], "energy_above_that_mixture_meV_per_atom": -9}, "structure": {"cell": {"a": 10.605, "b": 6.104, "c": 10.578, "beta": 108.87}, "sites": [["Tl", "2a", 0, 0, 0], ["Ba", "4i", 0.1256, 0, 0.3716], ["Ba", "4i", 0.3709, 0, 0.1186], ["Bi", "2d", 0, 0.5, 0.5], ["Bi", "4i", 0.2505, 0, 0.7512], ["O", "4i", 0.0977, 0, 0.84], ["O", "4i", 0.4031, 0, 0.6605], ["O", "8j", 0.145, 0.2429, 0.6117], ["O", "8j", 0.147, 0.254, 0.1133]], "relaxed_in": "r²SCAN", "before_relaxation": {"source": "a guess, made by putting other elements into another crystal's structure, and relaxing or resizing it with learned potentials", "space_group": "C2/m", "cell": {"a": 10.614, "b": 6.096, "c": 10.572, "beta": 108.9}, "sites": [["Tl", "2a", 0, 0, 0], ["Ba", "4i", 0.1261, 0, 0.3727], ["Ba", "4i", 0.371, 0, 0.1187], ["Bi", "2d", 0, 0.5, 0.5], ["Bi", "4i", 0.2509, 0, 0.752], ["O", "4i", 0.0973, 0, 0.8392], ["O", "4i", 0.4032, 0, 0.6633], ["O", "8j", 0.148, 0.2406, 0.6127], ["O", "8j", 0.1481, 0.2548, 0.1117]]}}, "notes_on_the_results": {"notes": ["Through its 6 O, Tl shares faces with 8 Ba, and corners with 6 Bi. Through its 11 O, Ba1 shares faces with 1 Tl, 4 Ba and 5 Bi, edges with 2 Ba and 2 Bi, and corners with 11 Ba. Through its 12 O, Ba2 shares faces with 3 Tl, 6 Ba and 5 Bi, and corners with 11 Ba. Through its 6 O, Bi1 shares faces with 6 Ba, edges with 2 Ba, and corners with 6 Bi (Bi–O–Bi 160 to 165°). Through its 6 O, Bi2 shares faces with 7 Ba, an edge with 1 Ba, and corners with 3 Tl and 3 Bi (Bi–O–Bi 160 to 165°).", "The formation energy is relative to hcp Tl, bcc Ba, rhombohedral Bi and O₂ molecules.", "The relaxed crystal is itself among the listed phases, one built by analogy with a form of Ba₄PbBi₃O₁₂.", "No moments survive from a start with parallel spins.", "By the formula's charges, its Bi has a partly filled s shell, so in the real crystal those ions may split into two valences and open a gap. In our tests BaBiO₃, SrBiO₃ and BiO₂ were metals with one Bi site, but had gaps in lower forms with two."]}, "run_times": {"relaxation_and_ground_state": ["The learned potential PET-MAD, first guess at the structure, which DFT may not use (20 atoms): 16 s on 4 vCPUs (AMD EPYC).", "r²SCAN single point, 2 runs (20 atoms): 8 s (64 k-points, light settings) and 29 s (30 k-points, spin-polarised) on 4 vCPUs.", "r²SCAN single point, 2 runs (20 atoms): 6 s (64 k-points, spin-polarised, light settings) and 17 s (256 k-points) on 16 vCPUs.", "r²SCAN relaxation (20 atoms, 108 k-points, 6 steps): 37 s on 16 vCPUs (Intel Xeon).", "r²SCAN single point with band energies (20 atoms, 160 k-points, bands at 219 k-points): 33 s on 16 vCPUs (Intel Xeon).", "r²SCAN single point with density of states (20 atoms, 64 k-points, 512-point k-mesh for the density of states): 14 s on 16 vCPUs (AMD EPYC).", "r²SCAN+SOC single point with density of states (20 atoms, 64 k-points, 512-point k-mesh for the density of states): 52 s on 16 vCPUs (AMD EPYC).", "Together these used 46 vCPU-minutes."]}}